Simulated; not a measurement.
{"formula": "Na3Pu2SbTe6", "space_group": "C2/m", "property": "Mössbauer parameters", "of": {"nucleus": "121Sb"}, "method": {"name": "r²SCAN+rVV10", "program": "dft", "known_error": "In our tests its isomer shifts missed 16 measured ones by 0.5 mm/s on average, and its quadrupole couplings missed 83 measured ones of various elements, three of them Sb's, by 10% in the median."}, "notes": ["The parameters are for atoms at rest. Velocities are for the γ ray of 37.13 keV. The coupling is eQVzz, for the ground level's tabulated quadrupole moment Q of −543 mb (Stone, IAEA, INDC(NDS)-0833, 2021).", "The hyperfine field rests on the calculated magnetic order, leaves out its orbital and dipolar parts, and isn't given as a value. At Sb in Pd₂MnSb it was 15% too large (Phys. Rev. C 13, OSTI 7362589).", "The isomer shift is against InSb, from the density at the nucleus by a straight line that is fitted to the measured shifts of 16 sites. In our tests that line put InSb itself at +0.47 mm/s, and not at zero. How well it ranks similar crystals hasn't been tested.", "Spin–orbit coupling is left out, which can move the gradients at and beside Pu, Sb and Te. In our tests it moved some heavy elements' by next to nothing, and Bi's in Bi₂Se₃ by over half.", "The gradients are those of the magnetic state, whose order, uneven filling of the orbitals or slight distortion can give a site a gradient or an asymmetry that the structure's symmetry forbids.", "The remaining notes are on the crystal's structure and ground state.", "A partly filled 5f shell has several states in r²SCAN, and a calculation can end in one that is up to 0.1 eV per atom above the lowest, with another gap and another ranking of the magnetic orders.", "Spin–orbit coupling, which is left out, splits the 5f bands of plutonium, and may change the band gap markedly.", "With moments on an open 5f shell, the gap in r²SCAN+rVV10 was typically one to two thirds of HSE06's in our tests, both without spin–orbit coupling, which may narrow them.", "r²SCAN+rVV10 can choose the wrong magnetic order, or give one to a crystal that really has none."], "caution": "The crystal's structure or ground state is in some doubt; see the notes after the results.", "structure": {"cell": {"a": 7.773, "b": 13.451, "c": 7.801, "beta": 109.34}, "sites": [["Na", "2a", 0, 0, 0], ["Na", "4g", 0, 0.3349, 0], ["Pu", "4h", 0, 0.1668, 0.5], ["Sb", "2d", 0, 0.5, 0.5], ["Te", "4i", 0.2517, 0, 0.7363], ["Te", "8j", 0.243, 0.3366, 0.7376]], "relaxed_in": "r²SCAN+rVV10", "starting_structure": "a calculated one from the Alexandria database"}, "values": {"sites": {"Sb": {"isomer_shift_mm_per_s": -7.14, "quadrupole_coupling_mm_per_s": 1.73, "Vzz_1e21_V_per_m2": -3.94, "asymmetry": 0.08, "contact_hyperfine_field_T": null}}}, "ground_state": {"method": "r²SCAN+rVV10", "program": "dft", "energy_above_hull_meV_per_atom": 2, "magnetic_order": "ferrimagnetic"}, "notes_on_the_results": {"notes": ["At Sb the calculation gives a contact hyperfine field of size 18.4 T.", "By Löwdin's projections, Sb's valence shell holds 1.96 s and 2.54 p electrons, of which the p orbital along the axis of Vzz holds 0.88 electrons, and the two across it 0.83 each on average. These counts move charge from anions to cations, so they compare only between sites with like neighbours, and to about 0.03 electron. In our tests an imbalance of under 0.2 electron followed the gradient poorly. In a few test crystals an s electron was worth about −19 mm/s of shift, and a p electron +1.", "The remaining notes are on the crystal's structure and ground state.", "The ground state's moments on plutonium are the spins alone, without the orbital moments that spin–orbit coupling brings. The real moments on plutonium, and their order, may be quite different, or they may vanish.", "Its opposed Pu moments are equal, as in an antiferromagnet, and it counts as ferrimagnetic only because the cell that was calculated lacks the symmetry that relates their sites in the structure that is given.", "In its magnetic order, a distortion shifts atoms by up to 0.03 Å, which is averaged out in the structure that is given."]}, "run_times": {"this_property": ["r²SCAN+rVV10 single point with electric field gradients (48 atoms, 36 k-points, spin-polarised): 48 min on 32 vCPUs (Intel Xeon).", "r²SCAN+rVV10 single point, with its SCF unconverged (48 atoms, 36 k-points, spin-polarised): 33 min on 16 vCPUs (Intel Xeon).", "r²SCAN+rVV10 single point (48 atoms, 36 k-points, spin-polarised): 52 min on 32 vCPUs (Intel Xeon).", "Together these used 62 vCPU-hours."]}}